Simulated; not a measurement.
{"formula": "La8Cu3O16", "space_group": "P1", "property": "Bader charges", "method": {"name": "r²SCAN, with Bader's analysis of the density", "program": "our DFT code", "known_error": "In our tests on over 100 crystals, our DFT code's and VASP's mean charges of an element differed by 0.01 e in the median, and by about 0.3 e at most, in perchlorates, where our DFT code's match a calculation with all the electrons."}, "notes": ["Sites are numbered by element in the order of the structure's list, and are given only where an element's atoms differ by 0.05 e or more.", "A Bader charge is not an oxidation state: in a salt it's usually smaller, and in an alloy it also counts how the atoms share the space.", "Our own script averages the atoms' charges, and gives any maximum of the density on a bond between two like atoms of a non-metal or metalloid to those atoms.", "The remaining notes are on the crystal's structure and ground state.", "r²SCAN can choose the wrong magnetic order, or give one to a crystal that really has none."], "caution": "The crystal's structure or ground state is in some doubt; see the notes after the results.", "values": {"mean_charges_e": {"La": 2.12, "Cu": 1.23, "O": -1.29}, "charges_of_unlike_sites_e": {"O1": -1.23, "O2": -1.16, "O3": -1.21, "O4": -1.21, "O5": -1.15, "O6": -1.18, "O7": -1.17, "O8": -1.22, "O9": -1.39, "O10": -1.39, "O11": -1.38, "O12": -1.38, "O13": -1.38, "O14": -1.39, "O15": -1.39, "O16": -1.38}, "mean_basin_volumes_Å3": {"La": 17.7, "Cu": 7.7, "O": 12.7}}, "structure": {"cell": {"a": 7.092, "b": 7.483, "c": 8.355, "alpha": 116.67, "beta": 96.7, "gamma": 105.22}, "sites": [["La", "1a", 0, 0, 0], ["La", "1a", -0.0017, 0.4815, 0.9964], ["La", "1a", 0.0009, 0.2417, 0.4864], ["La", "1a", 0.0072, 0.7248, 0.4841], ["La", "1a", 0.5479, 0.2027, 0.1345], ["La", "1a", 0.5516, 0.6879, 0.1378], ["La", "1a", 0.5547, 0.449, 0.6226], ["La", "1a", 0.5581, 0.934, 0.6244], ["Cu", "1a", 0.2778, 0.7157, 0.8116], ["Cu", "1a", 0.2766, 0.2145, 0.8093], ["Cu", "1a", 0.2775, 0.9648, 0.3106], ["O", "1a", 0.2731, 0.8382, 0.0595], ["O", "1a", 0.2792, 0.7246, 0.3102], ["O", "1a", 0.2819, 0.4703, 0.8113], ["O", "1a", 0.2733, 0.96, 0.8094], ["O", "1a", 0.2805, 0.5954, 0.5697], ["O", "1a", 0.2734, 0.3367, 0.0536], ["O", "1a", 0.2755, 0.2052, 0.3111], ["O", "1a", 0.2821, 0.0897, 0.5591], ["O", "1a", 0.6428, 0.0979, 0.3965], ["O", "1a", 0.6454, 0.8563, 0.8952], ["O", "1a", 0.6348, 0.3466, 0.9043], ["O", "1a", 0.6499, 0.6065, 0.4044], ["O", "1a", 0.9047, 0.3286, 0.2191], ["O", "1a", 0.9107, 0.8222, 0.2163], ["O", "1a", 0.9104, 0.5675, 0.7111], ["O", "1a", 0.9204, 0.0864, 0.7212]], "relaxed_in": "r²SCAN", "starting_structure": "a calculated one from the Materials Project"}, "ground_state": {"method": "r²SCAN", "program": "our DFT code", "energy_above_hull_meV_per_atom": 45, "magnetic_order": "antiferromagnetic"}, "notes_on_the_results": {"notes": ["The remaining notes are on the crystal's structure and ground state.", "Without a U, the gap in r²SCAN of a compound with moments on an open d shell can be several times too narrow."]}, "run_times": {"this_property": ["Our DFT code, r²SCAN single point with Bader charges (54 atoms, 144 k-points, spin-polarised): 25 min on 16 vCPUs (AMD EPYC)."]}}